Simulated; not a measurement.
{"formula": "V6Ni16Si7", "space_group": "Fm-3m", "property": "surface energy and work function", "of": {"face": "(1 1 0)", "terminations": ["V2Ni8Si3, with 2 Ni at 1.28 Å beneath it as cut", "2 Ni, with 2 V at 0.26 Å, 2 Ni at 0.54 Å and 4 Si at 0.66 Å beneath it as cut"]}, "method": {"name": "r²SCAN on a slab", "program": "dft", "known_error": "In our r²SCAN tests on four faces of Fe and Ni, work functions were 0.25 to 1.0 eV too low, and Fe's mean surface energy matched measurement; other magnets' are untested."}, "notes": ["The surface stress is rough: in our test on one face of a metal, it went from 0.8 to 1.9 N/m with the mesh and the thickness.", "The moments are sizes, for each element's outermost atoms, however deep those lie. Each is within a sphere whose radius is about 0.4 of its atom's shortest bond, so a change in that bond at the face changes the value by that alone.", "The cut breaks 21.1 Ni–Ni (2.50 to 2.57 Å), 16.4 Ni–Si (2.23 to 2.44 Å), 14.0 V–Ni (2.63 to 2.75 Å), 9.4 V–Si (2.81 Å) and 7.0 V–V (3.06 to 3.08 Å) bonds per nm², for the two new faces together.", "The slab's two sides differ, so its energy and stress are their means, and any pair of numbers is in the order of the terminations.", "The slab is bare and stoichiometric. A learned potential (PET-OMat) chose its cut and starting positions, from which r²SCAN relaxed it, with its middle held. A reconstruction may have been missed, and no other thickness was tried.", "The remaining notes are on the crystal's structure and ground state.", "r²SCAN can give a metal moments that are too large, or that the real one lacks, and can choose the wrong order."], "caution": "Some of these results are doubtful; see the notes after them.", "values": {"mean_surface_energy_J_per_m2": 2.24, "work_function_eV": [4.71, 4.62], "mean_tensile_surface_stress_averaged_over_directions_N_per_m": 2.5, "outer_atoms_move_out_from_slab_middle_A": [{"V": -0.2, "Ni": {"least": -0.13, "greatest": 0.01}, "Si": {"least": -0.1, "greatest": 0.22}}, {"Ni": -0.17}], "moment_within_spheres_of_topmost_atoms_μB": [{"V": 1.97}, {"V": 2.01}], "their_moment_within_spheres_in_the_crystal_μB": [{"V": 1.79}, {"V": 1.62}]}, "structure": {"cell": {"a": 10.997}, "sites": [["V", "24e", 0.303, 0, 0], ["Ni", "32f", 0.117, 0.117, 0.117], ["Ni", "32f", 0.3324, 0.3324, 0.3324], ["Si", "4a", 0, 0, 0], ["Si", "24d", 0, 0.25, 0.25]], "relaxed_in": "r²SCAN", "starting_structure": "a calculated one from the Materials Project", "slab": {"atoms": 87, "thickness_A": 11.7, "surface_cell": {"a": 7.78, "b": 10.99, "gamma": 90.0}}}, "ground_state": {"method": "r²SCAN", "program": "dft", "energy_above_hull_meV_per_atom": 0, "magnetic_order": "ferrimagnetic"}, "notes_on_the_results": {"notes": ["The slab was started in the crystal's magnetic order, and no other was tried, but the spins of some V atoms near a face turned over.", "The remaining notes are on the crystal's structure and ground state.", "A non-collinear magnetic order, of which none was calculated, is likely to be lower.", "In its magnetic order, a distortion shifts atoms by up to 0.02 Å, which is averaged out in the structure that is given."]}, "run_times": {"this_property": ["The learned potential PET-OMat, first guess at the structure, which DFT may not use (29 atoms): 15 s on 4 vCPUs (AMD EPYC).", "The learned potential PET-OMat, screening and relaxations of candidate slabs, 3 runs (at most 96 atoms): from 58 s (1 face) to 73 s (3 faces) on 16 vCPUs (Intel Xeon), summing to 3.2 min.", "r²SCAN relaxation in a fixed cell, 4 runs (spin-polarised, cell with vacuum): from 3.4 min (58 atoms, 25 k-points, 5 steps) to 13 min (87 atoms, 20 k-points, 8 steps) on 16 vCPUs (AMD EPYC), summing to 27 min.", "r²SCAN single point, 7 runs (spin-polarised): from 2.0 min (29 atoms, 588 k-points) to 4.4 min (58 atoms, 49 k-points, cell with vacuum) on 16 vCPUs (AMD EPYC), summing to 22 min.", "Together these used 14 vCPU-hours.", "These runs were for 4 cuts of its faces together."]}}